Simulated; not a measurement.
{"formula": "Ni2Au3Zn4", "space_group": "C2/m", "property": "orbital make-up of the electronic states", "method": {"name": "r²SCAN, with Löwdin's projections of the states", "program": "our DFT code", "known_error": "In our tests on 61 crystals, our DFT code and VASP agreed within 0.05 eV on a centre and 1 point on a share nine times in ten, but another choice of orbitals often changes a share by 10 to 60% of itself, and typically moves a centre by 0.1 eV, or by 0.3 for an early metal's d and 0.7 for a metal's p."}, "notes": ["Our DFT code projects the states on free atoms' orbitals, made orthogonal by Löwdin's method, and our own script averages over energy, so counts and shares are approximate.", "A shell's centre is the mean energy of the middle 80% of its filled states, over all its element's atoms, and its marks are the means around their 10% and 90% points. Its count includes its share of the bonds, so a formally empty shell has one too.", "In our tests against measurement (in arXiv:1505.05245 and arXiv:2007.11150), r²SCAN put the d states of Zn and Cd 1.6 to 3.2 eV too high.", "Energies are from the Fermi level, and states are counted down to −12 eV, or −17 for Zn 3d. A shell may have gaps between its marks, so its centre is a mean and needn't be a level. Weight in a distant band can pull a mark far out, and the centre too.", "Densities of states are of both spins, and are converged to about 5%, except beside narrow peaks and in dips. Those at the Fermi level are averaged over about 0.1 eV, so beside a steep edge they take in its tail.", "These states are calculated without spin–orbit coupling, which would split Au 5d."], "caution": "Some of these results are doubtful; see the notes after them.", "structure": {"cell": {"a": 8.315, "b": 3.845, "c": 8.22, "beta": 104.39}, "sites": [["Ni", "4i", 0.336, 0, 0.7913], ["Au", "2a", 0, 0, 0], ["Au", "4i", 0.329, 0, 0.4211], ["Zn", "4i", 0.0055, 0, 0.3273], ["Zn", "4i", 0.3329, 0, 0.1066]], "relaxed_in": "r²SCAN", "starting_structure": "a calculated one from the Alexandria database"}, "values": {"filled_shells": {"Ni 3d": {"electrons_per_atom": 9.1, "centre_eV": -1.37, "lower_mark_eV": -2.9, "upper_mark_eV": -0.8}, "Au 5d": {"electrons_per_atom": 9.7, "centre_eV": -5.24, "lower_mark_eV": -7.3, "upper_mark_eV": -3.4}, "Zn 3d": {"electrons_per_atom": 10.0, "centre_eV": -7.71, "lower_mark_eV": -8.2, "upper_mark_eV": -6.6}}, "states_at_the_fermi_level_per_eV_per_atom": 0.32, "mean_states_per_eV_per_atom_in_ranges_from_the_fermi_level": {"−1.5 to 0 eV": 1.2, "−0.3 to 0 eV": 0.34, "0 to 0.3 eV": 0.29, "0 to 1.5 eV": 0.28}, "shares_at_the_fermi_level_percent": {"Ni 3d": 37, "Au 5d": 7, "Zn 3d": 1, "the rest": 55}, "states_at_the_fermi_level_per_eV_per_atom_of_its_element": {"Ni 3d": 0.53, "Au 5d": 0.063, "Zn 3d": 0.007}}, "ground_state": {"method": "r²SCAN", "program": "our DFT code", "energy_above_hull_meV_per_atom": 43, "magnetic_order": "none"}, "notes_on_the_results": {"notes": ["Within 1.5 eV of the Fermi level the density of states, per eV and atom and averaged over about 0.1 eV, is highest (3.58) at −1.25 eV. It stays above half of that from −1.43 to −1.07 eV. Within 1.5 eV of the Fermi level it is lowest (0.23) at the upper end of that range.", "The rest of the states lies in shells that aren't named, such as most elements' outer s, or in no orbital, as between the atoms. At the Fermi level it is so large that the named shells are a poor description. Most metals' empty p shells aren't projected on, so their neighbours' counts and shares take in part of that weight."]}, "run_times": {"this_property": ["Our DFT code, r²SCAN single point with density of states (9 atoms, 500 k-points, 3,249-point k-mesh for the density of states): 49 s on 16 vCPUs (AMD EPYC)."]}}